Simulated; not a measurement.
{"fragment": "AlH(N(CH3)3)", "formula": "AlC3H10N", "face": "Mo(110)", "about": "Part of a network of reactions for the thermal atomic layer deposition of Mo on itself. The slab was cut from the crystal at rev-vdW-DF2's lattice (a = 3.149 Å), and is 6.7 Å thick, with its lowest 50% of atoms held. In rev-vdW-DF2's tests of this slab with Cl, CO and an adatom, a finer k-mesh than the energies' moved an energy of adsorption by up to 0.03 eV (1.5%), a wider cell (where the site was the same) by 0.02 eV (0.8%), and more held layers by 0.02 eV (0.9%), where the percentages are of those energies' mean size. ", "method": "Plane-wave PAW DFT. rev-vdW-DF2 made the structures and vibrations, from starts that learned potentials proposed, and r²SCAN+rVV10, optB88-vdW and RPBE are single points on those structures. optB88-vdW is close kin to rev-vdW-DF2, so their agreement shows little, and RPBE has no dispersion, so it binds large fragments too weakly. A star marks what is adsorbed. Each fragment is alone in its cell on a clean face, where a film that grows is crowded and rough. Energies are electronic, with no zero-point energy unless they say so. The slab is Mo64, with its lowest 32 atoms held, in a cell of 1.12 nm² by 25 Å, with a dipole correction. Its k-mesh is 2×2 shifted for structures and 3×3 for energies, which are extrapolated from a Gaussian smearing of 0.2 eV. Each energy had a search for lower electronic states. rev-vdW-DF2's also tested for a magnet, and the other methods have spin only where it found one. Free molecules and solids were relaxed in rev-vdW-DF2 too, in cells and meshes of their own, and each method has one cutoff for them and the slab. Atoms count as bonded within 1.22 times the sum of their covalent radii plus 0.1 Å, and hollows of different stacking aren't told apart. Wavenumbers are with the slab held still, so by the reduced mass the stretch of a bond to one of its atoms is too low, by up to about half where that atom is much the lighter.", "search": "The learned potential PET-MAD relaxed 112 starts, which were made by docking it at random sites. It then tried 96 changes to the lowest. Another learned potential relaxed 144 more starts. DFT relaxed 5 of the proposed structures.", "known_errors": ["Against 9 binding energies of H, O and small molecules on Ru, Rh and Ir, derived from measurements, the mean absolute error was 0.33 eV (29% of the mean size) in rev-vdW-DF2, 0.49 (43%) in r²SCAN+rVV10, 0.33 (29%) in optB88-vdW and 0.29 (25%) in RPBE. In rev-vdW-DF2, all of them were too strong. RPBE's error is mostly that of NH₃ and two alkanes, which it binds too weakly or not at all. In rev-vdW-DF2, 7 differences between them of over 0.2 eV (0.61 on average) were 25% off, and 100% had the right sign. So rev-vdW-DF2 missed our pass mark (0.2 eV and 25%, with differences under 50% off and 85% right in sign). Trends between faces are barely tested. No measured case had a halogen, a precursor or a large ligand, or was on Mo or a compound.", "In all 26 whole reactions that were checked against tabulated enthalpies (of metal halides, carbonyls and RuO₄), all four methods put the way from the gaseous precursor to the film too far uphill, by a mean 1.6 to 1.9 eV a molecule (47% to 57% of the mean size). Their spread doesn't show this error, and how it's shared among the steps is unknown.", "A random 75 early fragments were searched again, about three times as hard and from another seed. In rev-vdW-DF2 that found a state over 0.1 eV lower (3% of a mean formation energy) in 6 of them, by at most 0.8 eV. The larger ones among them had had about 50 to 65 starts on PET-MAD, where later ones have 112."], "first_starts_that_became_something_else_on_PET-MAD": {"Al(N(CH3)3)* + H*": 79}, "formation_energy_eV": {"reaction": "Al(solid) + 3 CH4(g) + NH3(g) → AlH(N(CH3)3)* + 2.5 H2(g)", "rev-vdW-DF2": 0.15, "r²SCAN+rVV10": 0.22, "optB88-vdW": 0.04, "RPBE": 1.58, "range": "1.54 eV, 310% of their mean size (0.18 eV without RPBE)", "signs": "agree"}, "in_rev-vdW-DF2": {"bonded": "Al to 4 Mo; H to 1 Mo", "bonds_to_the_slab_Å": {"Al1–Mo(s)": [2.53, 2.54, 2.94, 2.95], "H15–Mo(s)": [1.85]}, "own_bonds_Å": {"Al1–N6": 2.02, "C2–N6": 1.49, "N6–C7": 1.49, "N6–C11": 1.49, "Al1–H15": 1.79}, "bader_charge_e": 0.46, "bader_charges_e": {"Al1": 1.13, "C2": 0.28, "N6": -1.16, "C7": 0.28, "C11": 0.28}, "work_function_eV": {"clean": 4.84, "with_it": 3.0}, "d_band_centre_of_the_bonded_atoms_when_clean_eV": -0.21, "largest_move_of_a_slab_atom_Å": 0.08, "wavenumbers_cm-1": "33 48 57 86 140 166 207 231 274 282 283 298 391 407 412 527 797 979 979 1037 1071 1082 1086 1220 1227 1228 1393 1393 1424 1424 1431 1432 1434 1451 1454 1461 2927 2928 2932 3010 3011 3017 3040 3042 3042", "structure_Å": "Al1 0.00 0.00 1.95; C2 0.84 1.20 4.42; H3 0.85 1.24 5.52; H4 1.86 1.08 4.04; H5 0.42 2.13 4.01; N6 0.00 0.05 3.97; C7 0.57 -1.22 4.48; H8 0.60 -1.21 5.59; H9 -0.05 -2.06 4.14; H10 1.59 -1.35 4.09; C11 -1.40 0.22 4.44; H12 -1.81 1.15 4.03; H13 -1.42 0.27 5.55; H14 -2.00 -0.62 4.10; H15 -1.05 -1.45 1.89; Mo(s) -0.96 -1.35 0.04; Mo(s) -1.82 1.31 0.04; Mo(s) 1.84 -1.28 0.04; Mo(s) 0.94 1.33 0.00"}, "run_times": ["a search for a fragment's poses with the learned potential PET-MAD (79 atoms): 534 s on 16 vCPUs (Intel Xeon).", "relaxations with a learned potential, and not DFT (79 atoms): 31 s on one shared H100.", "rev-vdW-DF2 relaxation of a slab, 6 runs (64 to 79 atoms): 29 to 652 s each on 16 vCPUs (AMD EPYC, Intel Xeon).", "rev-vdW-DF2 single point on a slab, with a search for lower electronic states, 3 runs (64 to 79 atoms): 20 to 959 s each on 16 vCPUs (AMD EPYC, Intel Xeon).", "r²SCAN+rVV10 single point on a slab, with a search for lower electronic states, 2 runs (64 to 79 atoms): 166 to 178 s each on 16 vCPUs (AMD EPYC).", "optB88-vdW single point on a slab, with a search for lower electronic states, 2 runs (64 to 79 atoms): 41 to 78 s each on 16 vCPUs (AMD EPYC).", "RPBE single point on a slab, with a search for lower electronic states, 2 runs (64 to 79 atoms): 45 to 57 s each on 16 vCPUs (AMD EPYC).", "rev-vdW-DF2 force constants of an adsorbate by finite differences in the DFT code, 3 runs (79 atoms): 431 to 1,280 s each on 16 vCPUs (AMD EPYC, Intel Xeon)."]}